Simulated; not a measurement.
{"material": "amorphous SiO₂/largely crystalline HfO₂ with an oxide layer of 75% V and 25% Nb", "family": "dipole layers between amorphous silica and largely crystalline hafnia", "design": {"dopant": "V", "codopant": "Nb", "share": 25}, "added_cations_1e14_per_cm2": {"Nb": 1.81, "V": 5.44}, "method": "Learned potentials made this structure. NEP89 quenched the two films, and PET-MAD relaxed them, and then, with every mass set to 25 u, melted the middle of the stack at 5000 K, held it at 3200 K for 4.5 ps, cooled it to 1400 K in 9 ps and then to 100 K, and relaxed it. r²SCAN at 500 eV (PAW, Γ point, dipole correction) then relaxed it for up to 12 steps, towards 0.12 eV/Å. Atoms tagged 0 stayed where the potentials put them, and those tagged 2 moved as one body. The undoped stacks' and crystalline oxides' values were calculated beforehand in the DFT code, with the same PAW files. A threshold shift is the vacuum step of a blank, which is the same stack with a layer of HfO₂, less this stack's.", "check_against_measurements": "This method missed its check: for six elements, differences between mean shifts were 0.32 V off, where 0.25 was allowed and predicting no change gives 0.44. That supports a large change's direction, and not its size. The other quantities are unchecked. No measured shift was compared for Nb. No measured shift was compared for V.", "limits": "There is no silicon channel, gate metal or fixed charge, and the layer was put at the interface by hand. The potentials have no explicit long-range electrostatics. PET-MAD's energies favour large dipoles more than r²SCAN's do, so it probably exaggerates differences between layers. The slab's free faces can set its gap. The melt's height is fixed by an assumed volume for each oxide, which the added thickness mostly repeats.", "note": "This is one small glass. Its step scatters from glass to glass by 0.6 to 1.2 V, depending on the layer, so only the mean of many is a prediction. A state's shares are as the DFT code divides it among the atoms, and another division would give other shares.", "zero_of_the_shifts": "The blank only adds HfO₂ to HfO₂, which should shift nothing, yet its vacuum step lies 0.26 ± 0.05 V from that of the stack with no layer, for an unknown cause. So the zero of these shifts is unsure by about that much, and those from the blank were mostly more negative than the measured ones.", "threshold_shift_of_all_cells_V": {"mean": -0.271, "standard_error": 0.072, "cells": 125, "mean_from_the_stack_with_no_layer": -0.012}, "r2SCAN": {"vacuum_step_hafnia_less_silica_eV": -1.413, "slab_gap_eV": 2.147, "highest_filled_state_shares": {"Si": 0.0, "O": 0.95, "Hf": 0.02, "Nb": 0.01, "V": 0.02}, "lowest_empty_state_shares": {"Si": 0.0, "O": 0.24, "Hf": 0.02, "Nb": 0.02, "V": 0.72}, "threshold_shift_V": 0.172, "largest_force_left_eV_per_angstrom": 0.114, "dopants": {"Nb": {"effective_coordination_number": 4.27, "oxygen_bond_angstrom": 1.9, "share_of_its_oxygens_on_Si": 0.0, "share_of_its_oxygens_on_Hf": 0.5}, "V": {"effective_coordination_number": 3.85, "oxygen_bond_angstrom": 1.725, "share_of_its_oxygens_on_Si": 0.35, "share_of_its_oxygens_on_Hf": 0.3}}, "Si_O_Si_bridges": 43, "oxygens_on_one_Si": 10, "O_O_bonds": 0}, "structure_from_the_learned_potentials": {"cell_angstrom": [10.5, 10.5, 30.0], "elements": "Si Si O O O O Si Si O Si Si Si O O Si O O O O O Si Si Si O Si Si O O Si Si O Si O O O O O Si Si O O O O O O O O O O O Si O Si O O O Si O O O Si O O O O O O O O Si Si O O O O O Hf Hf Hf O O O Hf O O O O O Hf O Hf O Hf O O O O Hf O O Hf O Hf Hf Hf O O Hf Hf O Hf O O O O O Hf O O O O O Hf Hf Hf O Hf O Hf O O O O O O Hf O O O O O Hf O Hf Nb O O O O O V V O O O O Nb O O O O V V V O V O O O O O O", "tags": "1110111010001000001010101001111100010000111001100100101001011110011001011121111112121222212121211222122211121122221211122121211222111122222211211111111111111111111111111111", "positions_angstrom": [[1.89, 0.309, 12.389], [8.071, 1.08, 9.149], [1.878, 5.704, 9.536], [2.651, 1.291, 7.2], [4.074, 8.166, 10.586], [8.784, 9.499, 12.158], [6.617, 6.074, 15.822], [8.625, 1.405, 6.091], [8.302, 6.888, 12.388], [2.862, 2.906, 7.131], [1.826, 6.92, 8.484], [10.411, 3.842, 6.041], [5.167, 6.104, 12.544], [6.499, 3.457, 7.364], [7.624, 4.631, 7.408], [4.256, 3.054, 6.209], [7.015, 5.874, 6.584], [8.949, 10.359, 5.668], [6.347, 8.683, 12.357], [7.37, 8.236, 5.543], [9.316, 0.477, 11.79], [3.783, 0.12, 7.238], [2.875, 4.493, 9.888], [3.461, 9.398, 6.207], [7.799, 8.284, 11.763], [7.291, 8.768, 8.749], [8.755, 1.414, 7.734], [8.203, 4.351, 13.404], [9.058, 3.211, 12.617], [7.773, 3.884, 10.199], [8.503, 1.681, 12.555], [5.187, 4.758, 11.649], [2.096, 7.242, 5.338], [6.136, 8.044, 7.859], [7.091, 1.838, 5.605], [6.162, 0.822, 16.091], [9.135, 4.276, 6.954], [0.604, 6.722, 5.825], [6.324, 7.329, 6.395], [3.176, 3.6, 8.589], [2.682, 1.65, 12.818], [1.329, 9.865, 17.245], [7.331, 2.397, 9.712], [7.843, 4.937, 8.972], [9.776, 2.42, 5.459], [7.615, 8.058, 10.158], [1.722, 8.325, 9.312], [1.421, 3.504, 6.624], [3.222, 7.095, 7.66], [9.152, 3.74, 11.062], [3.409, 7.758, 6.182], [8.639, 8.682, 7.79], [8.673, 5.905, 13.615], [4.869, 7.239, 5.674], [0.797, 0.731, 15.26], [10.0, 7.893, 5.56], [8.78, 8.806, 6.141], [2.504, 10.235, 11.008], [7.026, 10.352, 8.997], [6.671, 4.419, 11.217], [2.955, 3.203, 12.537], [4.546, 3.487, 12.413], [2.264, 3.617, 11.107], [5.224, 0.85, 7.013], [3.758, 9.966, 8.699], [10.467, 3.158, 13.432], [4.308, 5.088, 10.329], [0.204, 5.249, 5.204], [0.657, 6.54, 7.442], [2.996, 9.185, 9.897], [5.748, 2.313, 6.492], [9.217, 0.644, 10.185], [0.917, 6.033, 21.116], [3.525, 9.612, 20.837], [7.882, 2.538, 24.79], [2.707, 8.006, 15.662], [7.307, 6.097, 19.465], [4.603, 4.296, 20.735], [4.614, 7.821, 20.711], [3.538, 6.013, 20.907], [0.172, 8.576, 15.154], [2.632, 6.043, 24.784], [9.953, 7.758, 20.637], [10.324, 2.541, 24.733], [5.876, 4.454, 19.237], [7.884, 6.037, 24.785], [2.625, 9.542, 24.788], [10.277, 7.794, 22.776], [9.028, 7.79, 24.363], [5.781, 4.702, 15.585], [6.442, 9.538, 23.263], [3.866, 6.12, 17.322], [9.029, 0.787, 24.365], [8.874, 6.014, 20.932], [7.555, 4.285, 22.973], [3.232, 0.716, 18.86], [0.749, 7.684, 19.11], [3.776, 0.789, 24.363], [5.028, 0.788, 22.778], [7.557, 0.786, 22.977], [2.05, 2.573, 19.317], [5.028, 7.787, 22.776], [3.776, 7.791, 24.36], [3.778, 4.29, 24.365], [9.906, 0.796, 20.708], [6.934, 2.63, 18.018], [4.476, 9.055, 17.328], [1.192, 6.043, 23.257], [7.303, 9.347, 19.454], [8.505, 7.699, 19.179], [6.442, 6.037, 23.262], [7.556, 7.789, 22.975], [5.028, 4.288, 22.78], [10.279, 0.789, 22.777], [8.842, 9.549, 20.822], [10.325, 6.042, 24.73], [2.098, 6.048, 19.422], [6.082, 9.584, 21.148], [6.239, 2.52, 20.949], [2.306, 7.793, 22.969], [2.307, 0.792, 22.972], [0.862, 9.551, 21.039], [6.441, 2.535, 23.263], [5.002, 4.391, 17.393], [1.189, 9.542, 23.258], [7.874, 9.655, 17.524], [4.705, 0.685, 20.524], [10.32, 9.542, 24.732], [1.192, 2.541, 23.26], [2.631, 2.542, 24.789], [0.663, 4.42, 15.816], [5.568, 7.325, 15.524], [1.557, 2.309, 17.282], [3.163, 7.809, 19.228], [5.067, 9.538, 24.731], [9.029, 4.286, 24.36], [5.073, 2.538, 24.737], [5.074, 6.042, 24.736], [7.877, 9.538, 24.796], [2.307, 4.291, 22.973], [6.108, 6.022, 21.173], [10.018, 4.327, 20.697], [10.278, 4.287, 22.775], [1.975, 9.475, 19.299], [7.636, 0.93, 17.24], [2.444, 4.217, 13.715], [0.35, 0.667, 12.152], [7.943, 6.376, 14.97], [1.912, 9.694, 13.555], [3.646, 2.459, 20.743], [0.591, 1.007, 16.884], [1.507, 9.397, 15.249], [5.812, 0.326, 18.833], [10.308, 5.891, 13.703], [3.919, 8.348, 13.296], [8.222, 1.043, 19.321], [4.432, 0.689, 17.02], [8.876, 2.583, 20.994], [0.593, 0.856, 19.117], [5.996, 7.758, 19.292], [0.924, 2.541, 21.085], [7.502, 2.761, 19.678], [0.773, 4.498, 14.247], [4.83, 7.805, 12.16], [9.344, 1.49, 16.74], [4.145, 7.654, 16.487], [4.298, 2.58, 17.151], [6.874, 5.914, 17.424], [3.29, 4.286, 19.03], [8.409, 4.228, 19.308], [0.802, 4.333, 19.159], [3.351, 0.282, 15.721]]}, "structure_after_r2SCAN": {"cell_angstrom": [10.5, 10.5, 30.0], "elements": "Si Si O O O O Si Si O Si Si Si O O Si O O O O O Si Si Si O Si Si O O Si Si O Si O O O O O Si Si O O O O O O O O O O O Si O Si O O O Si O O O Si O O O O O O O O Si Si O O O O O Hf Hf Hf O O O Hf O O O O O Hf O Hf O Hf O O O O Hf O O Hf O Hf Hf Hf O O Hf Hf O Hf O O O O O Hf O O O O O Hf Hf Hf O Hf O Hf O O O O O O Hf O O O O O Hf O Hf Nb O O O O O V V O O O O Nb O O O O V V V O V O O O O O O", "tags": "1110111010001000001010101001111100010000111001100100101001011110011001011121111112121222212121211222122211121122221211122121211222111122222211211111111111111111111111111111", "positions_angstrom": [[1.867, 0.357, 12.405], [8.059, 1.092, 9.148], [1.854, 5.699, 9.527], [2.651, 1.291, 7.2], [4.075, 8.209, 10.624], [8.8, 9.511, 12.155], [6.468, 6.149, 15.974], [8.625, 1.405, 6.091], [8.243, 6.92, 12.479], [2.862, 2.906, 7.131], [1.826, 6.92, 8.484], [10.411, 3.842, 6.041], [5.15, 6.173, 12.548], [6.499, 3.457, 7.364], [7.624, 4.631, 7.408], [4.256, 3.054, 6.209], [7.015, 5.874, 6.584], [8.949, 10.359, 5.668], [6.338, 8.743, 12.35], [7.37, 8.236, 5.543], [9.302, 0.504, 11.794], [3.783, 0.12, 7.238], [2.858, 4.497, 9.881], [3.461, 9.398, 6.207], [7.794, 8.304, 11.779], [7.291, 8.768, 8.749], [8.755, 1.414, 7.734], [8.097, 4.355, 13.434], [8.979, 3.234, 12.645], [7.738, 3.898, 10.205], [8.459, 1.688, 12.565], [5.155, 4.817, 11.66], [2.096, 7.242, 5.338], [6.136, 8.044, 7.859], [7.091, 1.838, 5.605], [5.957, 0.958, 16.31], [9.135, 4.276, 6.954], [0.604, 6.722, 5.825], [6.324, 7.329, 6.395], [3.176, 3.6, 8.589], [2.68, 1.69, 12.828], [1.106, 9.985, 17.411], [7.309, 2.409, 9.707], [7.843, 4.937, 8.972], [9.776, 2.42, 5.459], [7.62, 8.065, 10.171], [1.729, 8.324, 9.322], [1.421, 3.504, 6.624], [3.222, 7.095, 7.66], [9.098, 3.765, 11.097], [3.409, 7.758, 6.182], [8.639, 8.682, 7.79], [8.548, 5.909, 13.711], [4.869, 7.239, 5.674], [0.668, 0.857, 15.371], [10.0, 7.893, 5.56], [8.78, 8.806, 6.141], [2.478, 10.24, 11.036], [7.026, 10.352, 8.997], [6.626, 4.449, 11.203], [2.926, 3.248, 12.539], [4.513, 3.56, 12.446], [2.25, 3.619, 11.096], [5.224, 0.85, 7.013], [3.758, 9.966, 8.699], [10.378, 3.2, 13.472], [4.269, 5.126, 10.343], [0.204, 5.249, 5.204], [0.657, 6.54, 7.442], [2.988, 9.204, 9.91], [5.748, 2.313, 6.492], [9.201, 0.674, 10.192], [0.616, 6.185, 21.329], [3.233, 9.752, 21.033], [7.563, 2.683, 25.002], [2.614, 8.181, 15.74], [7.053, 6.24, 19.662], [4.338, 4.449, 20.924], [4.34, 7.958, 20.91], [3.248, 6.153, 21.136], [0.088, 8.724, 15.235], [2.313, 6.187, 24.996], [9.668, 7.915, 20.847], [10.004, 2.686, 24.945], [5.651, 4.574, 19.437], [7.565, 6.181, 24.997], [2.306, 9.686, 25.0], [9.958, 7.938, 22.988], [8.709, 7.934, 24.575], [5.579, 4.809, 15.758], [6.122, 9.682, 23.475], [3.744, 6.306, 17.44], [8.71, 0.932, 24.577], [8.584, 6.153, 21.136], [7.235, 4.429, 23.185], [3.008, 0.84, 19.054], [0.489, 7.851, 19.338], [3.456, 0.934, 24.575], [4.708, 0.933, 22.99], [7.238, 0.93, 23.189], [1.783, 2.723, 19.509], [4.709, 7.932, 22.988], [3.456, 7.935, 24.572], [3.459, 4.435, 24.576], [9.639, 0.946, 20.905], [6.722, 2.764, 18.187], [4.352, 9.173, 17.488], [0.873, 6.187, 23.469], [7.024, 9.486, 19.657], [8.244, 7.844, 19.386], [6.123, 6.181, 23.474], [7.236, 7.934, 23.187], [4.708, 4.433, 22.992], [9.96, 0.934, 22.989], [8.553, 9.709, 21.024], [10.005, 6.186, 24.942], [1.828, 6.202, 19.664], [5.782, 9.724, 21.353], [5.954, 2.666, 21.139], [1.986, 7.938, 23.181], [1.988, 0.937, 23.183], [0.572, 9.689, 21.262], [6.122, 2.68, 23.475], [4.8, 4.532, 17.572], [0.87, 9.687, 23.47], [7.641, 9.787, 17.744], [4.425, 0.828, 20.727], [10.0, 9.687, 24.944], [0.873, 2.686, 23.472], [2.311, 2.686, 25.001], [0.654, 4.341, 15.856], [5.491, 7.456, 15.667], [1.344, 2.402, 17.498], [2.919, 7.939, 19.412], [4.747, 9.682, 24.942], [8.71, 4.431, 24.572], [4.753, 2.682, 24.949], [4.755, 6.186, 24.948], [7.558, 9.683, 25.008], [1.987, 4.436, 23.185], [5.81, 6.154, 21.369], [9.738, 4.466, 20.908], [9.959, 4.432, 22.986], [1.707, 9.62, 19.522], [7.45, 1.058, 17.424], [2.361, 4.264, 13.685], [0.335, 0.737, 12.143], [7.786, 6.345, 15.065], [1.857, 9.807, 13.63], [3.36, 2.611, 20.926], [0.428, 1.084, 17.007], [1.417, 9.554, 15.325], [5.566, 0.48, 19.052], [10.179, 5.884, 13.86], [3.913, 8.446, 13.348], [8.004, 1.22, 19.493], [4.228, 0.836, 17.249], [8.572, 2.729, 21.207], [0.382, 0.966, 19.348], [5.737, 7.886, 19.503], [0.625, 2.683, 21.287], [7.234, 2.918, 19.867], [0.712, 4.506, 14.293], [4.813, 7.884, 12.205], [9.175, 1.54, 16.893], [4.038, 7.808, 16.591], [4.084, 2.721, 17.359], [6.709, 6.018, 17.589], [3.052, 4.471, 19.206], [8.168, 4.368, 19.501], [0.552, 4.474, 19.384], [3.141, 0.396, 15.961]]}, "run_times": ["melt and quench of 2 cells with the learned potential PET-MAD, 64 runs (172 atoms): 3,737 to 7,446 s each on 4 vCPUs (AMD EPYC, Intel Xeon).", "r²SCAN relaxation, 128 runs (172 atoms): 113 to 1,363 s each on 16 vCPUs (AMD EPYC, Intel Xeon).", "HSE06 single point, 4 runs (172 atoms): 660 to 1,230 s each on 16 vCPUs (AMD EPYC, Intel Xeon)."]}